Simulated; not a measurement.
{"formula": "Sr3IrO6", "space_group": "R-3", "property": "magnetic ground state among collinear orders", "method": {"name": "r²SCAN", "program": "dft", "known_error": "On insulators without a U in our tests, it told rightly whether a magnet has a net moment or is an antiferromagnet in 124 of 135, missed measured ordered moments by 0.4 μB on average, and gave an order to 9 of 22 that really have none. Its competing phases and elements may have used one too. Put on one zero, their energies agreed within 0.13 meV per atom in nine of ten, but about one magnetic run in fifty ended in another state."}, "notes": ["The moments are spins alone, and a site's is that within a sphere whose radius is about 0.4 of its atom's shortest bond. That holds only a third to three quarters of a 4d or 5d ion's spin.", "A label such as Ir1 counts that element's sites, in the structure's order.", "The values with spin–orbit coupling rest on a further run, with no atom moved and the spins started along c. All the others leave it out.", "With spin–orbit coupling a gap in r²SCAN is usually too narrow, so it needn't be nearer the real one than the gap without.", "The magnetic orders were compared without spin–orbit coupling, which is strong on Ir, and can change which is lowest."], "caution": "Some of these results are doubtful; see the notes after them.", "values": {"magnetic_order": "ferrimagnetic", "kind_of_order_is_decided_in_this_method": true, "net_moment_μB_per_formula_unit": 0.0, "site_moments_μB": {"Ir1": 1.18, "Ir2": -1.21, "O1": 0.17, "O2": -0.17}, "with_spin_orbit": {"sizes_of_spin_moments_μB": {"Ir": 1.13, "O": 0.16}}, "without_it_on_the_same_k_points": {"sizes_of_spin_moments_μB": {"Ir": 1.2, "O": 0.17}}, "list_of_orders": [{"order": "the ground state's order (spins opposed in all of the Ir1–Ir2 pairs at 5.69 Å, all at 5.99 Å and none of the Ir1–Ir1 pairs at 6.83 Å)", "energy_meV_per_magnetic_atom": -16.5}, {"order": "spins opposed in half of the Ir1–Ir2 pairs at 5.69 Å, half at 5.99 Å and all of the Ir1–Ir1 pairs at 6.83 Å", "energy_meV_per_magnetic_atom": -16.2}, {"order": "spins opposed in none of the Ir1–Ir2 pairs at 5.69 Å, 2/3 at 5.99 Å and 2/3 of the Ir1–Ir1 pairs at 6.83 Å", "energy_meV_per_magnetic_atom": -15.7}, {"order": "parallel spins", "energy_meV_per_magnetic_atom": 0}]}, "structure": {"cell": {"a": 9.841, "c": 11.389}, "sites": [["Sr", "18f", 0.0409, 0.27, 0.2039], ["Ir", "3a", 0, 0, 0], ["Ir", "3b", 0, 0, 0.5], ["O", "18f", 0.0261, 0.1724, 0.9014], ["O", "18f", 0.0255, 0.1768, 0.4059]], "relaxed_in": "r²SCAN", "starting_structure": "a calculated one from the Alexandria database"}, "ground_state": {"method": "r²SCAN", "program": "dft", "energy_above_hull_meV_per_atom": 38}, "notes_on_the_results": {"notes": ["By their coarse meshes of k-points, the list's energies can be several meV off.", "The crystal lies 38 meV per atom above another structure of this formula, one built by analogy with a form of Sr₃WO₆, in space group P1.", "Its opposed Ir moments are equal, as in an antiferromagnet, and it counts as ferrimagnetic only because no symmetry relates their sites. Spins are opposed in all of the Ir1–Ir2 pairs at 5.69 Å and in all at 5.99 Å.", "This is the lowest state found from eight collinear starts. The list's distances and energies, per Ir, are from rougher runs with fewer k-points, on the structure relaxed from parallel spins. With the full k-points, and relaxed only where that promised a gain, this state lies 16.5 meV per Ir below parallel spins. Relaxing this order promised next to no gain, so its structure is the one to which the parallel start relaxed. The list leaves out further states, from −12.6 up.", "Without a U, the gap in r²SCAN of a compound with moments on an open d shell can be several times too narrow."]}}